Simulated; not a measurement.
{"series": "The ions of CrOFₙ, in the gas", "what_changes": "the number of F ligands, n", "about": "These values are gathered from the members' own records, and the series may have further members that aren't given here. A pair of members is compared in the methods that have both. The methods disagree on it if two put it in opposite orders, each by more than any stated margin, and it's otherwise too close to tell if one is within that margin. Signs are counted likewise. A percentage is null where the mean size is within the margin. Agreement between methods doesn't show that they're right.", "quantities": [{"quantity": "the vertical ionisation energy, in eV", "methods_and_checks": ["Single points in PySCF, in a triple-zeta basis with diffuse functions (quadruple zeta for CCSD(T)), on ωB97X-D3(BJ) structures, with a shared spin–orbit shift and, unless the value is vertical, zero-point energy. A member may never have been made. The check that follows covers only the members that are marked as within it. On 24 measured vertical ionisation energies of transition metals' compounds (d⁰ and d¹⁰ halides and oxides, metallocenes and two carbonyls), ωB97M-V is off by a mean of 0.22 eV (2.3%), which passes the limit of 5% that was set beforehand, as do its trends."], "members": [{"member": "CrO", "note": "In the reference determinant of CCSD(T), CrO⁺ at the neutral's structure is a mixture of spins (⟨S²⟩ is 4.36, against 3.75 for a pure quartet), which makes CCSD(T) and B2GP-PLYP-D3(BJ) less sure. In the reference determinant of B2GP-PLYP-D3(BJ), CrO is a mixture of spins (⟨S²⟩ is 6.56, against 6.00 for a pure quintet), which makes B2GP-PLYP-D3(BJ) less sure.", "ωB97M-V": 8.04, "PBE0-D3(BJ)": 8.24, "r²SCAN-D4": 8.43, "B2GP-PLYP-D3(BJ)": 8.27, "CCSD(T)": 8.14}, {"member": "CrOF", "note": "In ωB97M-V, CrOF⁺ at the neutral's structure is a mixture of spins (⟨S²⟩ is 2.23, against 2.00 for a pure triplet), and no energy is corrected for that. In the reference determinant of B2GP-PLYP-D3(BJ), CrOF is a mixture of spins (⟨S²⟩ is 4.19, against 3.75 for a pure quartet), which makes B2GP-PLYP-D3(BJ) less sure.", "ωB97M-V": 9.61, "PBE0-D3(BJ)": 9.63, "r²SCAN-D4": 9.5, "B2GP-PLYP-D3(BJ)": 10.02, "CCSD(T)": 9.58}, {"member": "CrOF2", "note": "In the reference determinant of CCSD(T), CrOF2⁺ at the neutral's structure is a mixture of spins (⟨S²⟩ is 1.31, against 0.75 for a pure doublet), which makes CCSD(T) and B2GP-PLYP-D3(BJ) less sure. In the reference determinant of B2GP-PLYP-D3(BJ), CrOF2 is a mixture of spins (⟨S²⟩ is 2.41, against 2.00 for a pure triplet), which makes B2GP-PLYP-D3(BJ) less sure.", "ωB97M-V": 11.77, "PBE0-D3(BJ)": 11.73, "r²SCAN-D4": 11.2, "B2GP-PLYP-D3(BJ)": 12.14, "CCSD(T)": 11.75}, {"member": "CrOF3", "note": "ωB97M-V is 0.74 eV from CCSD(T) for this value, so the main value is unsure. CCSD(T) is unsure, since its triples move it by 1.43 eV for this value. Its own record has more doubts.", "ωB97M-V": 12.03, "PBE0-D3(BJ)": 11.85, "r²SCAN-D4": 11.07, "B2GP-PLYP-D3(BJ)": 8.71, "CCSD(T)": 11.28}, {"member": "CrOF4", "note": "The double hybrid lies 2.49 eV outside the other functionals' range for this value. Either side may be wrong, as where one determinant describes a species badly. In the reference determinant of CCSD(T), CrOF4⁺ at the neutral's structure is a mixture of spins (⟨S²⟩ is 0.93, against 0.75 for a pure doublet), which makes CCSD(T) and B2GP-PLYP-D3(BJ) less sure.", "ωB97M-V": 14.41, "PBE0-D3(BJ)": 14.03, "r²SCAN-D4": 13.58, "B2GP-PLYP-D3(BJ)": 16.9, "CCSD(T)": 14.35}], "agreement": {"margin": 0.05, "all methods": {"on_each_member's_sign": {"agree": 5, "disagree": 0}, "on_each_pair's_order": {"agree": 8, "disagree": 2}}, "PBE0-D3(BJ) against ωB97M-V": {"on_each_member's_sign": {"agree": 5, "disagree": 0}, "on_each_pair's_order": {"agree": 10, "disagree": 0}, "mean_difference": -0.076, "mean_absolute_difference_as_percent_of_the_mean_size": 1.5, "mean_absolute_difference_in_changes_between_members_as_percent_of_their_mean_size": 9.0}, "r²SCAN-D4 against ωB97M-V": {"on_each_member's_sign": {"agree": 5, "disagree": 0}, "on_each_pair's_order": {"agree": 9, "disagree": 1}, "mean_difference": -0.416, "mean_absolute_difference_as_percent_of_the_mean_size": 5.1, "mean_absolute_difference_in_changes_between_members_as_percent_of_their_mean_size": 22.6}, "B2GP-PLYP-D3(BJ) against ωB97M-V": {"on_each_member's_sign": {"agree": 5, "disagree": 0}, "on_each_pair's_order": {"agree": 8, "disagree": 2}, "mean_difference": 0.036, "mean_absolute_difference_as_percent_of_the_mean_size": 12.2, "mean_absolute_difference_in_changes_between_members_as_percent_of_their_mean_size": 77.8}, "CCSD(T) against ωB97M-V": {"on_each_member's_sign": {"agree": 5, "disagree": 0}, "on_each_pair's_order": {"agree": 9, "disagree": 1}, "mean_difference": -0.152, "mean_absolute_difference_as_percent_of_the_mean_size": 1.7, "mean_absolute_difference_in_changes_between_members_as_percent_of_their_mean_size": 11.5}}}, {"quantity": "the adiabatic ionisation energy, in eV", "methods_and_checks": ["Single points in PySCF, in a triple-zeta basis with diffuse functions (quadruple zeta for CCSD(T)), on ωB97X-D3(BJ) structures, with a shared spin–orbit shift and, unless the value is vertical, zero-point energy. A member may never have been made. Each ion has the lowest form that any start reached. Other isomers weren't searched for, and may lie lower. The check that follows covers only the members that are marked as within it. On 23 measured adiabatic ionisation energies of transition metals' compounds (small oxides, carbonyls, Cp compounds and three monofluorides), ωB97M-V is off by a mean of 0.22 eV (2.9%), which passes the limit of 5% that was set beforehand, as do its trends."], "members": [{"member": "CrO", "note": "It's within the check. In the reference determinant of B2GP-PLYP-D3(BJ), CrO is a mixture of spins (⟨S²⟩ is 6.56, against 6.00 for a pure quintet), which makes B2GP-PLYP-D3(BJ) less sure. In the reference determinant of CCSD(T), CrO⁺ is a mixture of spins (⟨S²⟩ is 4.21, against 3.75 for a pure quartet), which makes CCSD(T) and B2GP-PLYP-D3(BJ) less sure.", "ωB97M-V": 8.01, "PBE0-D3(BJ)": 8.23, "r²SCAN-D4": 8.42, "B2GP-PLYP-D3(BJ)": 8.23, "CCSD(T)": 8.12}, {"member": "CrOF", "note": "In the reference determinant of B2GP-PLYP-D3(BJ), CrOF is a mixture of spins (⟨S²⟩ is 4.19, against 3.75 for a pure quartet), which makes B2GP-PLYP-D3(BJ) less sure. In the reference determinant of CCSD(T), CrOF⁺ is a mixture of spins (⟨S²⟩ is 2.27, against 2.00 for a pure triplet), which makes CCSD(T) and B2GP-PLYP-D3(BJ) less sure.", "ωB97M-V": 9.39, "PBE0-D3(BJ)": 9.43, "r²SCAN-D4": 9.37, "B2GP-PLYP-D3(BJ)": 9.52, "CCSD(T)": 9.34}, {"member": "CrOF2", "note": "In the reference determinant of B2GP-PLYP-D3(BJ), CrOF2 is a mixture of spins (⟨S²⟩ is 2.41, against 2.00 for a pure triplet), which makes B2GP-PLYP-D3(BJ) less sure. In the reference determinant of CCSD(T), CrOF2⁺ is a mixture of spins (⟨S²⟩ is 1.07, against 0.75 for a pure doublet), which makes CCSD(T) less sure.", "ωB97M-V": 11.35, "PBE0-D3(BJ)": 11.29, "r²SCAN-D4": 10.74, "B2GP-PLYP-D3(BJ)": 10.31, "CCSD(T)": 11.21}, {"member": "CrOF3", "note": "ωB97M-V is 0.54 eV from CCSD(T) for this value, so the main value is unsure. CCSD(T) is unsure, since its triples move it by 1.07 eV for this value. Its own record has more doubts.", "ωB97M-V": 11.56, "PBE0-D3(BJ)": 11.4, "r²SCAN-D4": 10.77, "B2GP-PLYP-D3(BJ)": 8.67, "CCSD(T)": 11.01}, {"member": "CrOF4", "note": "CrOF4⁺ has 1 new O–F contact at a bonding distance (1.31 Å). So this value isn't comparable with an intact ion's. ωB97M-V is 1.29 eV from CCSD(T) for this value, so the main value is unsure. CCSD(T) is unsure, since its triples move it by 1.79 eV for this value. Its own record has more doubts.", "ωB97M-V": 12.27, "PBE0-D3(BJ)": 12.37, "r²SCAN-D4": 13.15, "B2GP-PLYP-D3(BJ)": 14.81, "CCSD(T)": 13.56}], "agreement": {"margin": 0.05, "all methods": {"on_each_member's_sign": {"agree": 5, "disagree": 0}, "on_each_pair's_order": {"agree": 8, "disagree": 2}}, "PBE0-D3(BJ) against ωB97M-V": {"on_each_member's_sign": {"agree": 5, "disagree": 0}, "on_each_pair's_order": {"agree": 10, "disagree": 0}, "mean_difference": 0.028, "mean_absolute_difference_as_percent_of_the_mean_size": 1.1, "mean_absolute_difference_in_changes_between_members_as_percent_of_their_mean_size": 8.6}, "r²SCAN-D4 against ωB97M-V": {"on_each_member's_sign": {"agree": 5, "disagree": 0}, "on_each_pair's_order": {"agree": 9, "disagree": 0, "too_close_to_tell": 1}, "mean_difference": -0.026, "mean_absolute_difference_as_percent_of_the_mean_size": 5.2, "mean_absolute_difference_in_changes_between_members_as_percent_of_their_mean_size": 40.8}, "B2GP-PLYP-D3(BJ) against ωB97M-V": {"on_each_member's_sign": {"agree": 5, "disagree": 0}, "on_each_pair's_order": {"agree": 8, "disagree": 2}, "mean_difference": -0.208, "mean_absolute_difference_as_percent_of_the_mean_size": 13.0, "mean_absolute_difference_in_changes_between_members_as_percent_of_their_mean_size": 113.4}, "CCSD(T) against ωB97M-V": {"on_each_member's_sign": {"agree": 5, "disagree": 0}, "on_each_pair's_order": {"agree": 9, "disagree": 1}, "mean_difference": 0.132, "mean_absolute_difference_as_percent_of_the_mean_size": 4.1, "mean_absolute_difference_in_changes_between_members_as_percent_of_their_mean_size": 36.8}}}, {"quantity": "the adiabatic electron affinity, in eV", "methods_and_checks": ["Single points in PySCF, in a triple-zeta basis with diffuse functions (quadruple zeta for CCSD(T)), on ωB97X-D3(BJ) structures, with a shared spin–orbit shift and, unless the value is vertical, zero-point energy. A member may never have been made. Each ion has the lowest form that any start reached. Other isomers weren't searched for, and may lie lower. The check that follows covers only the members that are marked as within it. On 36 measured adiabatic electron affinities of transition metals' compounds (mostly oxides and carbonyls, with only two halides), ωB97M-V is off by a mean of 0.20 eV (9.8%), which passes the limit of 12% that was set beforehand, as do its trends."], "members": [{"member": "CrO", "note": "It's within the check. The methods disagree on the spin of CrO⁻: the quartet is lower in ωB97M-V, by up to 0.02 eV. The relaxed CrO⁻ is taken as the sextet in every method. In the reference determinant of B2GP-PLYP-D3(BJ), CrO is a mixture of spins (⟨S²⟩ is 6.56, against 6.00 for a pure quintet), which makes B2GP-PLYP-D3(BJ) less sure.", "ωB97M-V": 1.17, "PBE0-D3(BJ)": 1.16, "r²SCAN-D4": 1.25, "B2GP-PLYP-D3(BJ)": 1.48, "CCSD(T)": 1.15}, {"member": "CrOF", "note": "In the reference determinant of B2GP-PLYP-D3(BJ), CrOF is a mixture of spins (⟨S²⟩ is 4.19, against 3.75 for a pure quartet), which makes B2GP-PLYP-D3(BJ) less sure.", "ωB97M-V": 1.59, "PBE0-D3(BJ)": 1.58, "r²SCAN-D4": 1.47, "B2GP-PLYP-D3(BJ)": 1.82, "CCSD(T)": 1.44}, {"member": "CrOF2", "note": "In the reference determinant of B2GP-PLYP-D3(BJ), CrOF2 is a mixture of spins (⟨S²⟩ is 2.41, against 2.00 for a pure triplet), which makes B2GP-PLYP-D3(BJ) less sure.", "ωB97M-V": 2.46, "PBE0-D3(BJ)": 2.35, "r²SCAN-D4": 2.03, "B2GP-PLYP-D3(BJ)": 2.59, "CCSD(T)": 2.21}, {"member": "CrOF3", "note": "CCSD(T) is unsure, since its triples move it by 0.70 eV for this value. The double hybrid lies 0.77 eV outside the other functionals' range for this value. Either side may be wrong, as where one determinant describes a species badly. Its own record has more doubts.", "ωB97M-V": 4.07, "PBE0-D3(BJ)": 3.87, "r²SCAN-D4": 3.36, "B2GP-PLYP-D3(BJ)": 4.84, "CCSD(T)": 3.8}, {"member": "CrOF4", "note": "ωB97M-V is 0.40 eV from CCSD(T) for this value, so the main value is unsure. CCSD(T) is unsure, since its triples move it by 1.08 eV for this value. Its own record has more doubts.", "ωB97M-V": 5.75, "PBE0-D3(BJ)": 5.49, "r²SCAN-D4": 4.8, "B2GP-PLYP-D3(BJ)": 4.43, "CCSD(T)": 5.36}], "agreement": {"margin": 0.05, "all methods": {"on_each_member's_sign": {"agree": 5, "disagree": 0}, "on_each_pair's_order": {"agree": 9, "disagree": 1}}, "PBE0-D3(BJ) against ωB97M-V": {"on_each_member's_sign": {"agree": 5, "disagree": 0}, "on_each_pair's_order": {"agree": 10, "disagree": 0}, "mean_difference": -0.118, "mean_absolute_difference_as_percent_of_the_mean_size": 3.9, "mean_absolute_difference_in_changes_between_members_as_percent_of_their_mean_size": 5.9}, "r²SCAN-D4 against ωB97M-V": {"on_each_member's_sign": {"agree": 5, "disagree": 0}, "on_each_pair's_order": {"agree": 10, "disagree": 0}, "mean_difference": -0.426, "mean_absolute_difference_as_percent_of_the_mean_size": 15.2, "mean_absolute_difference_in_changes_between_members_as_percent_of_their_mean_size": 22.8}, "B2GP-PLYP-D3(BJ) against ωB97M-V": {"on_each_member's_sign": {"agree": 5, "disagree": 0}, "on_each_pair's_order": {"agree": 9, "disagree": 1}, "mean_difference": 0.024, "mean_absolute_difference_as_percent_of_the_mean_size": 18.4, "mean_absolute_difference_in_changes_between_members_as_percent_of_their_mean_size": 37.5}, "CCSD(T) against ωB97M-V": {"on_each_member's_sign": {"agree": 5, "disagree": 0}, "on_each_pair's_order": {"agree": 10, "disagree": 0}, "mean_difference": -0.216, "mean_absolute_difference_as_percent_of_the_mean_size": 7.2, "mean_absolute_difference_in_changes_between_members_as_percent_of_their_mean_size": 7.4}}}, {"quantity": "the peak of the total cross section for ionisation by electrons, in Å²", "methods_and_checks": ["The binary-encounter-Bethe (BEB) model, on PySCF's Hartree–Fock orbitals with its threshold moved to DFT's ionisation energy, or on G₀W₀'s levels from ωB97X-D3(BJ). Both have core potentials beyond Ne. On 1 measured peak cross section of a transition metal's compound, BEB on Hartree–Fock's levels is off by 0.30 Å² (2.0%), but that is too few to judge."], "members": [{"member": "CrO", "note": "In the reference determinant of B2GP-PLYP-D3(BJ), CrO is a mixture of spins (⟨S²⟩ is 6.56, against 6.00 for a pure quintet), which makes B2GP-PLYP-D3(BJ) less sure.", "BEB on Hartree–Fock's levels": 4.78, "BEB on G₀W₀'s levels": 6.2}, {"member": "CrOF", "note": "In the reference determinant of B2GP-PLYP-D3(BJ), CrOF is a mixture of spins (⟨S²⟩ is 4.19, against 3.75 for a pure quartet), which makes B2GP-PLYP-D3(BJ) less sure.", "BEB on Hartree–Fock's levels": 5.23, "BEB on G₀W₀'s levels": 6.4}, {"member": "CrOF2", "note": "In the reference determinant of B2GP-PLYP-D3(BJ), CrOF2 is a mixture of spins (⟨S²⟩ is 2.41, against 2.00 for a pure triplet), which makes B2GP-PLYP-D3(BJ) less sure.", "BEB on Hartree–Fock's levels": 5.76, "BEB on G₀W₀'s levels": 7.1}, {"member": "CrOF3", "note": "In the reference determinant of B2GP-PLYP-D3(BJ), CrOF3 is a mixture of spins (⟨S²⟩ is 1.35, against 0.75 for a pure doublet), which makes B2GP-PLYP-D3(BJ) less sure.", "BEB on Hartree–Fock's levels": 6.47, "BEB on G₀W₀'s levels": 8.04}, {"member": "CrOF4", "BEB on Hartree–Fock's levels": 7.39, "BEB on G₀W₀'s levels": 9.34}], "agreement": {"BEB on G₀W₀'s levels against BEB on Hartree–Fock's levels": {"on_each_member's_sign": {"agree": 5, "disagree": 0}, "on_each_pair's_order": {"agree": 10, "disagree": 0}, "mean_difference": 1.49, "mean_absolute_difference_as_percent_of_the_mean_size": 25.1, "mean_absolute_difference_in_changes_between_members_as_percent_of_their_mean_size": 27.7}}}, {"quantity": "the mean static electronic polarisability, in Å³", "methods_and_checks": ["ωB97M-V without its VV10 term, in PySCF, with all electrons in x2c-TZVPPall and diffuse functions. The polarisability is the electronic part alone, from the dipole in small static fields. The check that follows covers only the members that are marked as within it. On 16 measured polarisabilities (of hydrides, halides, three metallocenes and OsO4), ωB97M-V is off by a mean of 0.31 Å³ (3.6%), which passes the limit of 6% that was set beforehand, as do its trends."], "members": [{"member": "CrO", "note": "In the reference determinant of B2GP-PLYP-D3(BJ), CrO is a mixture of spins (⟨S²⟩ is 6.56, against 6.00 for a pure quintet), which makes B2GP-PLYP-D3(BJ) less sure.", "ωB97M-V": 9.57}, {"member": "CrOF", "note": "In the reference determinant of B2GP-PLYP-D3(BJ), CrOF is a mixture of spins (⟨S²⟩ is 4.19, against 3.75 for a pure quartet), which makes B2GP-PLYP-D3(BJ) less sure.", "ωB97M-V": 5.38}, {"member": "CrOF2", "note": "In the reference determinant of B2GP-PLYP-D3(BJ), CrOF2 is a mixture of spins (⟨S²⟩ is 2.41, against 2.00 for a pure triplet), which makes B2GP-PLYP-D3(BJ) less sure.", "ωB97M-V": 4.8}, {"member": "CrOF3", "note": "In the reference determinant of B2GP-PLYP-D3(BJ), CrOF3 is a mixture of spins (⟨S²⟩ is 1.35, against 0.75 for a pure doublet), which makes B2GP-PLYP-D3(BJ) less sure.", "ωB97M-V": 5.42}, {"member": "CrOF4", "ωB97M-V": 6.4}]}]}